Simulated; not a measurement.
{"formula": "Ba3Fe3NbSi2O14", "space_group": "P321", "property": "orbital make-up of the electronic states", "method": {"name": "r²SCAN+U (U = 2.5 eV on Fe), with Löwdin's projections of the states", "program": "our DFT code", "known_error": "In our tests on eleven compounds of Cr to Ni, VASP's U, which acts on other orbitals than our DFT code's, gave the d states 1 to 9 points more of the valence edge, in one made the lowest empty state another band's, and moved the d states' centre up by up to 0.4 eV and the anion's p down by up to 0.6 in the five where those were compared, while another choice of orbitals often changes a share by 10 to 60% of itself."}, "notes": ["Our DFT code projects the states on free atoms' orbitals, made orthogonal by Löwdin's method, and our own script averages over energy, so counts and shares are approximate.", "A shell's centre is the mean energy of the middle 80% of its filled states, over all its element's atoms, and its marks are the means around their 10% and 90% points. Its count includes its share of the bonds, so a formally empty shell has one too.", "What a shell has below the lowest energy that is counted, as in the 2s bands of N, O and F, is left out, so its count can be short.", "Energies are from the valence-band top, and states are counted down to −12 eV, or −17 for Ba 5p. A shell may have gaps between its marks, so its centre is a mean and needn't be a level. Weight in a distant band can pull a mark far out, and the centre too.", "The U lowers the filled states of the shell that it acts on and raises the empty ones, so these figures depend on its size.", "The shares of the highest filled and the lowest empty state are means over any states that are degenerate with them. Those within 0.3 eV can differ, since a flatter band nearby can outweigh that state.", "The rest of the states lies in shells that aren't named, such as most elements' outer s, or in no orbital, as between the atoms. Most metals' empty p shells aren't projected on, so their neighbours' counts and shares take in part of that weight.", "The empty d shell of Ba is projected on for the shares, and not for the counts.", "The d shell of Ba is wide enough to take in part of the neighbours' states, so its weight in the filled states can be too high.", "These states are calculated without spin–orbit coupling, which would split Ba 5p.", "The remaining notes are on the crystal's structure and ground state.", "In our tests on oxides, the gap in r²SCAN with a U missed measured ones by 0.5 eV on average, and was about as often too wide as too narrow.", "r²SCAN+U can choose the wrong magnetic order, or give one to a crystal that really has none."], "caution": "The crystal's structure or ground state is in some doubt; see the notes after the results.", "values": {"filled_shells": {"Ba 5p": {"electrons_per_atom": 5.9, "centre_eV": -10.23, "lower_mark_eV": -10.3, "upper_mark_eV": -9.1}, "Fe 3d": {"electrons_per_atom": 5.7, "centre_eV": -5.16, "lower_mark_eV": -6.7, "upper_mark_eV": -1.4}, "Nb 4d": {"electrons_per_atom": 2.5, "centre_eV": -3.45, "lower_mark_eV": -5.1, "upper_mark_eV": -1.8}, "Si 3p": {"electrons_per_atom": 0.9, "centre_eV": -3.84, "lower_mark_eV": -6.2, "upper_mark_eV": -1.9}, "O 2p": {"electrons_per_atom": 5.2, "centre_eV": -2.24, "lower_mark_eV": -5.1, "upper_mark_eV": -0.5}}, "shares_within_0.3_eV_of_the_valence_band_top_percent": {"O 2p": 82, "Fe 3d": 13, "Ba 5d": 1, "the rest": 3}, "shares_within_0.3_eV_of_the_conduction_band_bottom_percent": {"Fe 3d": 80, "O 2p": 9, "Nb 4d": 7, "Ba 5d": 1, "the rest": 2}, "shares_of_the_highest_filled_state_percent": {"O 2p": 80, "Fe 3d": 16, "Nb 4d": 1, "the rest": 3}, "shares_of_the_lowest_empty_state_percent": {"Fe 3d": 77, "Nb 4d": 13, "O 2p": 6, "Ba 5d": 1, "the rest": 3}, "other_spins_edge_below_the_valence_band_top_eV": 0.24, "other_spins_edge_above_the_conduction_band_bottom_eV": 0.11, "top_and_bottom_have_opposite_spins": true}, "structure": {"cell": {"a": 8.577, "c": 5.249}, "sites": [["Ba", "3e", 0.4317, 0, 0], ["Fe", "3f", 0.7478, 0, 0.5], ["Nb", "1a", 0, 0, 0], ["Si", "2d", "1/3", "2/3", 0.5234], ["O", "2d", "1/3", "2/3", 0.2191], ["O", "6g", 0.1006, 0.2158, 0.224], ["O", "6g", 0.1769, 0.7016, 0.6476]], "relaxed_in": "r²SCAN+U (U = 2.5 eV on Fe)", "starting_structure": "a calculated one from the Materials Project"}, "ground_state": {"method": "r²SCAN+U", "program": "our DFT code", "energy_above_hull_meV_per_atom": 3, "magnetic_order": "ferrimagnetic", "kind_of_order_is_decided_in_this_method": false}, "notes_on_the_results": {"notes": ["The highest energy at which Ba 5p holds most of the states is −10.07 eV, and the next band begins 2.75 eV above that.", "The remaining notes are on the crystal's structure and ground state.", "The magnetic order is undecided, since most of the net moment is that of Fe spins, alone or in chains or layers, on which the other spins' couplings largely cancel, and no order was obtained that differs only in that these alternate.", "A non-collinear magnetic order, of which none was calculated, is likely to be lower."]}, "run_times": {"this_property": ["Our DFT code, r²SCAN+U single point with density of states, 2 runs (23 atoms, 80 k-points, 704-point k-mesh for the density of states, spin-polarised): 3.0 to 3.7 min each on 16 vCPUs (AMD EPYC).", "Of these, the runs added for the analysis of the shells (methods run: r²SCAN+U) used 59 vCPU-minutes.", "Of these, the runs added for the analysis of the band edges (methods run: r²SCAN+U) used 48 vCPU-minutes.", "A calculation may also rest on runs that weren't added for it."]}}